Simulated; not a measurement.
{"formula": "Na2Sr3Cl8", "space_group": "C2/m", "property": "effective masses", "method": {"name": "r²SCAN+rVV10 without spin–orbit coupling or phonons, as the bare bands' conductivity masses, averaged over each edge's carriers at 300 K", "program": "The DFT code and BoltzTraP2 26.3.1", "known_error": "We have no test on bands as narrow as its holes', whose masses depend strongly on the functional, and whose real carriers often hop as small polarons, while in our tests the electrons' masses of 12 semiconductors were 8% off HSE06's."}, "notes": ["A carrier's mass is the harmonic mean over directions.", "The distance to the next band is the least at one k-point, among the states within 0.1 eV of the edge.", "The remaining notes are on the crystal's structure and ground state.", "The gap of a halide in r²SCAN+rVV10 is typically 25 to 35% too narrow, by our tests."], "values": {"electron_mass_mₑ": 0.46, "electron_masses_by_direction_mₑ": {"at 14° from c": 0.43, "along b": 0.44, "at 14° from the normal to the bc plane": 0.5}, "electron_density_of_states_mass_mₑ": 0.45, "effective_density_of_conduction_states_at_300_K_per_cm3": 7.6e+18, "conduction_bottom_at": "Γ", "distance_to_the_next_conduction_band_eV": 0.51, "hole_mass_mₑ": 4.2, "hole_masses_by_direction_mₑ": {"along [101]": 1.9, "along b": 10, "at 24° from c": 14}, "hole_density_of_states_mass_mₑ": 6.7, "effective_density_of_valence_states_at_300_K_per_cm3": 4.4e+20, "valence_top_at": "Γ", "distance_to_the_next_valence_band_eV": 0.01}, "structure": {"cell": {"a": 12.949, "b": 8.378, "c": 7.411, "beta": 97.66}, "sites": [["Na", "4i", 0.2949, 0, 0.9512], ["Sr", "2a", 0, 0, 0], ["Sr", "4h", 0, 0.2537, 0.5], ["Cl", "4i", 0.1181, 0, 0.3543], ["Cl", "4i", 0.3885, 0, 0.6517], ["Cl", "8j", 0.1305, 0.2292, 0.8509]], "relaxed_in": "r²SCAN+rVV10", "starting_structure": "a calculated one from the Alexandria database"}, "ground_state": {"method": "r²SCAN+rVV10", "program": "dft", "energy_above_hull_meV_per_atom": 105, "magnetic_order": "none"}, "run_times": {"this_property": ["r²SCAN+rVV10 single point with band energies, 5 runs (13 atoms, 24 k-points): from 6 s (bands at 43 k-points) to 19 s (bands at 276 k-points) on 16 vCPUs, summing to 65 s.", "r²SCAN+rVV10 single point with band energies (13 atoms, 24 k-points, bands at 1 k-point): 8 s on 4 vCPUs (Intel Xeon).", "BoltzTraP2, band interpolation and Boltzmann transport (13 atoms, 8 bands, 478 irreducible k-points): 8 s on 4 vCPUs (AMD EPYC).", "Together these used 18 vCPU-minutes."]}}